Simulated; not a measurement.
{"formula": "Y2Cu2O2TeSe", "space_group": "P4mm", "property": "Seebeck coefficient against doping and temperature", "of": {"carriers": "holes"}, "method": {"name": "Boltzmann equation at a constant relaxation time, on r²SCAN's bands with spin–orbit coupling", "program": "The DFT code and BoltzTraP2 26.3.1", "known_error": "In our only tests with gaps over 1 eV in r²SCAN, on three oxides and TiCoSb, whose gaps reach 2.2 eV, it fell short of all 14 measured coefficients, typically by a third. Our checks add no k-points between the lines that a note describes, so a value can occasionally be off by several times what they show, above all where many bands cross near an edge, as in a supercell."}, "notes": ["Each mass is that of one parabolic band with as many holes and the same conductivity or Seebeck coefficient.", "While one sign of carrier conducts, the coefficient depends on how the relaxation time changes with energy, and not on its length. The second set of values has scattering in proportion to the density of states, which in doped crystals missed measurements by more, nearly always falling short, and sometimes had the wrong sign.", "Doping only moves the Fermi level in the static crystal's bands, which is crude at 10²¹ per cm³. Phonon drag and polarons are left out, and whether the crystal can be so doped or so heated isn't calculated.", "The remaining notes are on the crystal's structure and ground state.", "r²SCAN puts Cu's and Ag's filled d levels too high, so such a compound's gap is typically 0.6 to 1.1 eV too narrow, and can close.", "With spin–orbit coupling a gap in r²SCAN is usually too narrow, so it needn't be nearer the real one than the gap without."], "caution": "Some of these results are doubtful; see the notes after them.", "values": {"net_doping_per_cm3": [1e+18, 1e+19, 1e+20, 1e+21], "seebeck_coefficient_microvolt_per_K": {"300 K": [480, 292, 158, 85], "600 K": [658, 462, 281, 134], "900 K": [732, 535, 341, 161]}, "seebeck_coefficient_with_scattering_by_density_of_states_microvolt_per_K": {"300 K": [384, 192, 47, 33], "600 K": [515, 320, 146, 81], "900 K": [610, 415, 230, 117]}, "seebeck_coefficient_by_axis_microvolt_per_K": {"a": {"300 K": [482, 293, 160, 88], "600 K": [662, 465, 284, 136], "900 K": [735, 538, 344, 163]}, "c": {"300 K": [460, 269, 130, 13], "600 K": [592, 395, 211, 41], "900 K": [647, 452, 258, 74]}}, "conductivity_over_relaxation_time_1e18_per_ohm_m_s": {"300 K": [0.043, 0.42, 3.6, 31], "600 K": [0.035, 0.34, 3.3, 30], "900 K": [0.031, 0.31, 3.0, 28]}, "conductivity_over_relaxation_time_by_axis_1e18_per_ohm_m_s": {"a": {"300 K": [0.061, 0.59, 5.1, 45], "600 K": [0.049, 0.49, 4.7, 43], "900 K": [0.045, 0.44, 4.4, 41]}, "c": {"300 K": [0.0091, 0.087, 0.65, 3.1], "600 K": [0.0052, 0.051, 0.45, 2.2], "900 K": [0.0032, 0.032, 0.3, 1.7]}}, "undoped_seebeck_coefficient_microvolt_per_K": {"900 K": -161}, "undoped_seebeck_coefficient_with_scattering_by_density_of_states_microvolt_per_K": {"900 K": -682}, "undoped_seebeck_coefficient_by_axis_microvolt_per_K": {"a": {"900 K": -50}, "c": {"900 K": -822}}, "undoped_conductivity_over_relaxation_time_1e18_per_ohm_m_s": {"900 K": 0.00086}, "undoped_conductivity_over_relaxation_time_by_axis_1e18_per_ohm_m_s": {"a": {"900 K": 0.0011}, "c": {"900 K": 0.00037}}, "undoped_carriers_of_each_sign_per_cm3": {"900 K": 1.1e+16}, "fermi_level_below_the_valence_band_top_eV": {"300 K": [-0.07, -0.01, 0.07, 0.21], "600 K": [-0.23, -0.11, 0.02, 0.19], "900 K": [-0.42, -0.24, -0.06, 0.16]}, "conductivity_mass_in_electron_masses": {"300 K": [0.65, 0.67, 0.77, 0.91], "600 K": [0.82, 0.82, 0.85, 0.95], "900 K": [0.92, 0.92, 0.93, 1.0]}, "seebeck_mass_in_electron_masses": {"300 K": [0.9, 0.95, 1.4, 3.0], "600 K": [1.8, 1.8, 2.0, 2.6], "900 K": [2.1, 2.1, 2.2, 2.3]}, "highest_power_factor_over_relaxation_time_1e10_W_per_m_K2_s": {"300 K": 22, "600 K": 53, "900 K": 73}, "doping_at_that_power_factor_per_cm3": {"300 K": 1e+21, "600 K": 1e+21, "900 K": 1e+21}, "seebeck_coefficient_at_that_power_factor_microvolt_per_K": {"300 K": 85, "600 K": 136, "900 K": 164}, "with_a_coefficient_of_at_least_100_microvolt_per_K": {"highest_power_factor_over_relaxation_time_1e10_W_per_m_K2_s": {"300 K": 20}, "doping_at_that_power_factor_per_cm3": {"300 K": 6e+20}, "seebeck_coefficient_at_that_power_factor_microvolt_per_K": {"300 K": 101}}, "gap_of_these_bands_eV": 1.43}, "structure": {"cell": {"a": 3.929, "c": 9.057}, "sites": [["Y", "1a", 0, 0, 0], ["Y", "1b", 0.5, 0.5, 0.241], ["Cu", "2c", 0.5, 0, 0.6492], ["O", "2c", 0.5, 0, 0.1207], ["Te", "1a", 0, 0, 0.4505], ["Se", "1b", 0.5, 0.5, 0.8176]], "relaxed_in": "r²SCAN", "starting_structure": "a calculated one from the Open Quantum Materials Database"}, "ground_state": {"method": "r²SCAN", "program": "dft", "energy_above_hull_meV_per_atom": 67, "magnetic_order": "none"}, "notes_on_the_results": {"notes": ["The bands have a gap of 1.43 eV, against a gap of 1.57 eV without spin–orbit coupling.", "Within 0.3 eV of their top, the valence bands have maxima at Γ (one valley) and at Γ (one valley, 0.25 eV lower).", "The sums count the calculated bands' states within 1.2 eV of the band edges, with BoltzTraP2's limit on the Fermi function's argument (fd._FD_XMAX) set to 60. For the second set, our script finds the mean squared velocity at each energy in bins of 0.005 meV, on up to eight randomly shifted k-meshes.", "BoltzTraP2 interpolated the bands from 972 k-points that symmetry leaves distinct, and misses further points near the edges by about 1 meV. The crystal's lattice planes lie up to 9.1 Å apart, so each k-point near a band edge was put on a line of 16 across the zone, at right angles to those planes. As a check, the sums were repeated with lines of half as many, and with a Fourier series that is smoother from one line to the next, each time with other random shifts. That changes the given tables of Seebeck coefficients and conductivities by 1% or less, with a coefficient's size taken as at least 86 μV/K and at most 500.", "The undoped values hang on the gap, and the coefficient above all on the assumption that electrons and holes have the same relaxation time. At 900 K they hold only for a perfect crystal, since a real one's defects can outnumber so few carriers. At 300 and 600 K so few carriers cross the gap that they aren't given.", "The values without an axis are for grains of all orientations side by side. It can conduct under 5% as well along c as it does at best, so the coefficient there is of little use, and a few carriers of the other sign can set it.", "The highest power factor is sought among the dopings of 10¹⁷ to 10²¹ per cm³ that give the coefficient the carriers' own sign, and leave the Fermi level within 0.5 eV of the gap. At 300 K it is still rising at one of those limits. At 300 K its coefficient is under 100 μV/K in size, so the carriers' own conduction of heat would leave a poor thermoelectric."]}, "run_times": {"this_property": ["r²SCAN+SOC single point with band energies, 3 runs (8 atoms, 64 k-points): from 12 s (bands at 40 k-points) to 59 s (bands at 165 k-points) on 16 vCPUs (Intel Xeon), summing to 1.8 min.", "r²SCAN+SOC single point with band energies, 3 runs (8 atoms, 64 k-points, bands at 229 k-points): 2.7 to 4.6 min each on 4 vCPUs (Intel Xeon), summing to 10 min.", "BoltzTraP2, band interpolation and Boltzmann transport, 3 runs (8 atoms, 14 bands): from 25 s (972 irreducible k-points) to 28 s (513 irreducible k-points) on 4 vCPUs (AMD EPYC), summing to 78 s.", "BoltzTraP2, band interpolation and search for valleys (8 atoms, 14 bands, 291 irreducible k-points): 3 s on 4 vCPUs (Intel Xeon).", "Together these used 75 vCPU-minutes."]}}